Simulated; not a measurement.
{"formula": "CsAuCl4", "space_group": "C2/c", "property": "surface energy and band edges", "of": {"face": "(0 0 1)", "termination": "half a plane of Cs, with Cl at 1.06 Å beneath it as cut"}, "method": {"name": "r²SCAN+rVV10 on a slab, with HSE06 for the band edges that are marked so", "program": "dft", "known_error": "In our tests on ten faces, ionisation energies were on average 0.4 eV off in HSE06 and 0.8 in r²SCAN, and up to 1.1 and 1.7 too low (MgO), and seven faces' affinities 0.3 and 0.4 eV off on average, and up to 0.9 and 1.2; the surface energy is untested."}, "notes": ["The cut leaves half of one plane on each side, and a face that ends in a whole plane can have very different values.", "The cut breaks 14.4 Cs–Cl (3.50 to 4.05 Å) bonds per nm², for the two new faces together.", "The slab is bare and stoichiometric. A learned potential (PET-OMat) chose its cut and starting positions, from which r²SCAN+rVV10 relaxed it, with its middle held. A reconstruction may have been missed.", "The values leave out spin–orbit coupling.", "The remaining notes are on the crystal's structure and ground state.", "In our tests on compounds of Rh, Ir, Pd, Pt or Au with oxygen or a halogen, the gap in r²SCAN+rVV10 was typically 30 to 50% narrower than HSE06's, which may itself be too wide."], "caution": "The crystal's structure or ground state is in some doubt; see the notes after the results.", "structure": {"cell": {"a": 13.476, "b": 6.176, "c": 9.123, "beta": 107.97}, "sites": [["Cs", "4e", 0, 0.158, 0.25], ["Au", "4c", 0.25, 0.25, 0], ["Cl", "8f", 0.0782, 0.3471, 0.9414], ["Cl", "8f", 0.2172, 0.0507, 0.6283]], "relaxed_in": "r²SCAN+rVV10", "starting_structure": "a calculated one from the Materials Project", "slab": {"atoms": 72, "thickness_A": 26.0, "surface_cell": {"a": 6.18, "b": 13.48, "gamma": 90.0}}}, "values": {"surface_energy_J_per_m2": 0.24, "ionisation_energy_eV": 6.37, "electron_affinity_eV": 4.37, "ionisation_energy_hse06_eV": 7.02, "electron_affinity_hse06_eV": 3.99, "gap_at_face_eV": 2.0, "tensile_surface_stress_averaged_over_directions_N_per_m": -0.1, "outer_atoms_move_out_from_slab_middle_A": {"Cs": -0.37}}, "ground_state": {"method": "r²SCAN+rVV10", "program": "dft", "energy_above_hull_meV_per_atom": 0, "magnetic_order": "none"}, "notes_on_the_results": {"notes": ["Another cut of this face gives 0.22 J/m², as the mean of its two sides.", "The remaining notes are on the crystal's structure and ground state.", "Learned potentials relaxed some other structures of this formula and put them higher, and DFT didn't calculate them, so one may still be lower."]}, "run_times": {"this_property": ["The learned potential PET-OMat, first guess at the structure, which DFT may not use (12 atoms): 13 s on 4 vCPUs (AMD EPYC).", "The learned potential PET-OMat, screening and relaxations of candidate slabs, 3 runs (at most 128 atoms): from 88 s (1 face) to 9.8 min (14 faces) on 16 vCPUs (AMD EPYC), summing to 13 min.", "r²SCAN+rVV10 relaxation in a fixed cell, 8 runs (6 k-points, cell with vacuum): from 32 s (36 atoms, 5 steps) to 3.9 min (72 atoms, 17 steps) on 16 vCPUs (AMD EPYC), summing to 10 min.", "r²SCAN+rVV10 single point, 14 runs: from 6 s (24 atoms, 18 k-points) to 57 s (72 atoms, 8 k-points, cell with vacuum) on 16 vCPUs (AMD EPYC), summing to 6.6 min.", "r²SCAN+rVV10 single point, 3 runs: from 13 s (12 atoms, 48 k-points) to 36 s (36 atoms, 2 k-points, cell with vacuum) on 4 vCPUs (Intel Xeon), summing to 71 s.", "r²SCAN+rVV10 single point with band energies, 4 runs (cell with vacuum): from 62 s (60 atoms, 8 k-points, bands at 14 k-points) to 2.1 min (72 atoms, 6 k-points, bands at 17 k-points) on 16 vCPUs (AMD EPYC), summing to 6.1 min.", "r²SCAN+rVV10 single point with band energies (12 atoms, 30 k-points, bands at 1 k-point): 12 s on 4 vCPUs (Intel Xeon).", "HSE06 single point with band energies (12 atoms, 30 k-points, bands at 3 k-points): 19 s on 16 vCPUs (AMD EPYC).", "HSE06 single point, 4 runs (cell with vacuum): from 34 s (36 atoms, 2 k-points) to 1.8 min (48 atoms, 4 k-points) on 16 vCPUs (AMD EPYC), summing to 4.8 min.", "Together these used 11 vCPU-hours.", "These runs were for 4 cuts of its faces together."]}}